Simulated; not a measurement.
{"formula": "K2TbNpO6", "space_group": "Fm-3m", "property": "band gap", "method": {"name": "HSE06, without phonons or spin–orbit coupling, but for the values that name the coupling", "program": "our DFT code", "known_error": "In our three tests on gaps that end in an empty f level, HSE06 without spin–orbit coupling lay 0 to 1.1 eV above the measured optical gap."}, "notes": ["HSE06's band edges were sought on its k-mesh, at points where the ground state's bands lie at or near their edges, and where its own levels pointed to a narrower gap. So a place that symmetry doesn't fix is usually taken from those bands, and is only rough.", "Real 4f levels can lie within the gap, and absorb light below it.", "Coordinates of k are in the reciprocal axes of the conventional cell.", "The remaining notes are on the crystal's structure and ground state.", "Tb is calculated as trivalent, with its 4f electrons held in the core, so their moment and levels are left out. Its PAW file is pslibrary's, regenerated with an added f projector that was set by agreement with VASP.", "The ground state's values with spin–orbit coupling are our DFT code's without it, plus the changes that VASP finds in r²SCAN, since our DFT code can't add it with our PAW files that hold 4f electrons in the core."], "caution": "The crystal's structure or ground state is in some doubt; see the notes after the results.", "values": {"band_gap_eV": 3.11, "gap_type": "direct", "valence_top_at": "near k = (0.4, 0.4, 0)", "conduction_bottom_at": "near k = (0.4, 0.4, 0)", "least_direct_gap_eV": 3.11, "band_gap_with_spin_orbit_eV": 2.75, "least_direct_gap_with_spin_orbit_eV": 2.75}, "structure": {"cell": {"a": 8.546}, "sites": [["K", "8c", 0.25, 0.25, 0.25], ["Tb", "4a", 0, 0, 0], ["Np", "4b", 0.5, 0.5, 0.5], ["O", "24e", 0.2643, 0, 0]], "relaxed_in": "r²SCAN", "starting_structure": "a calculated one from the Alexandria database"}, "ground_state": {"method": "r²SCAN", "program": "our DFT code", "energy_above_hull_meV_per_atom": 14, "band_gap_eV": 1.42, "band_gap_with_spin_orbit_eV": 1.06, "magnetic_order_without_4f_moments": "none"}, "notes_on_the_results": {"notes": ["The conduction bands are as low at Γ, to within 0.01 eV.", "The gap with spin–orbit coupling is HSE06's, less the 0.36 eV that the coupling takes from the gap in VASP's r²SCAN on this structure. That is only an estimate, and may be too wide, since VASP's band edges weren't searched for. The least direct gap with it is estimated in the same way. The coupling can't be added in our DFT code, since our PAW files with 4f electrons in the core are only scalar-relativistic.", "The remaining notes are on the crystal's structure and ground state.", "Tb's filled 4f level can really lie above the anions' bands, and narrow the gap greatly. Tb₂O₃'s measured optical gap is 3.8 eV (quoted by Gillen et al., arXiv:1208.0503), while in our test HSE06 gave 5.1 with Tb's 4f shell frozen. Tb is really tetravalent in oxides such as Na₂TbO₃, but is held trivalent here. By this crystal's formula, its anions need more than three electrons from each Tb, so it may really hold Tb⁴⁺, with another gap, a smaller volume and a lower energy.", "The ground state's band edges weren't searched for again with spin–orbit coupling, so its gap with that may be too wide."]}, "run_times": {"this_property": ["Our DFT code, HSE06 single point with band energies (10 atoms, 5×5×5 k-mesh, bands at 4 k-points): 70 s on 16 vCPUs (Intel Xeon)."]}}